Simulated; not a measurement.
{"formula": "CdZn2S3", "space_group": "Cc", "property": "core-level binding energy in X-ray photoemission", "of": {"line": "S 2p3/2"}, "method": {"name": "HSE06 without the valence electrons' spin–orbit coupling, with a core electron taken out of one atom in a supercell of 36 atoms, and the valence electrons relaxed (ΔSCF)", "program": "dft", "known_error": "In our tests without moments, this calculation in HSE06 missed 25 measured lines of B to Ti by 0.45 eV on average, mostly on the low side."}, "notes": ["The hole leaves the supercell charged. The DFT code adds 0.41 eV for its periodic images, with the electrons' permittivity of 5.4 to 5.5 that it gives in r²SCAN.", "Counted from the valence band's top, an energy tells as much of that top as of the atom's charge, and a spectrum that is counted from the Fermi level would lie higher.", "The sites of S are numbered as the structure lists them, and a value without a site is the mean over its atoms.", "The energies are the calculation's own, with no measured line to set their scale. In the supercell, the DFT code's search for a lower state of the electrons was off. Satellites, vibrations and surfaces are left out.", "The remaining notes are on the crystal's structure and ground state.", "The gap in r²SCAN is typically 20 to 30% too narrow, by our tests."], "values": {"binding_energy_from_the_valence_band_top_eV": 160.18, "binding_energy_from_the_valence_band_top_by_site_eV": {"S1": 160.22, "S2": 160.22, "S3": 160.11}, "counted_from": "the valence band's top"}, "structure": {"cell": {"a": 6.787, "b": 11.804, "c": 6.76, "beta": 109.08}, "sites": [["Cd", "4a", 0, 0.0869, 0], ["Zn", "4a", 0.0004, 0.417, 0.0028], ["Zn", "4a", 0.0017, 0.2547, 0.5038], ["S", "4a", 0.1053, 0.4185, 0.3696], ["S", "4a", 0.1357, 0.2625, 0.8717], ["S", "4a", 0.1386, 0.0947, 0.3946]], "relaxed_in": "r²SCAN", "starting_structure": "a calculated one from the Alexandria database"}, "ground_state": {"method": "r²SCAN", "program": "dft", "energy_above_hull_meV_per_atom": 10, "magnetic_order": "none"}, "notes_on_the_results": {"notes": ["The same calculation in plain r²SCAN gives a mean of 162.68 eV. Part of that difference is the core's own, and alike in all of the element's crystals."]}, "run_times": {"this_property": ["HSE06 single point (12 atoms, 3×3×3 k-mesh): 23 s on 16 vCPUs (AMD EPYC).", "r²SCAN DFPT permittivity and Born charges with their ground state (12 atoms, 80 k-points, further k-points of its own for the field's response): 46 s on 16 vCPUs (AMD EPYC).", "pydefect, image-charge correction: 2 s on 4 vCPUs (AMD EPYC).", "HSE06 ΔSCF core-level binding energy from a ground state and a spin-polarised core-hole run, 3 runs (36 atoms, 9 k-points): 29 to 32 min each on 16 vCPUs (AMD EPYC), summing to 91 min.", "r²SCAN single point (12 atoms, 3×3×3 k-mesh): 10 s on 4 vCPUs (AMD EPYC).", "r²SCAN ΔSCF core-level binding energy from a ground state and a spin-polarised core-hole run, 3 runs (36 atoms, 9 k-points): 52 to 60 s each on 16 vCPUs (AMD EPYC), summing to 2.8 min.", "Together these used 25 vCPU-hours."]}}